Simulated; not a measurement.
{"material": "amorphous Al₇₁Mg₂₉ oxide", "family": "silicate glasses and oxynitrides", "design": {"base": "Al", "second": "Mg", "second_percent": 29, "third": null, "third_percent": 0, "fourth": null, "fourth_percent": 0, "nitrogen": 0}, "nominal_atomic_percent": {"Al": 30.15, "Mg": 12.31, "O": 57.54}, "method": "One cell of this glass, which learned potentials quenched from the melt and DFT then relaxed. One cell's values scatter about the glass's. Springs kept the hot anions from pairing. So fast a quench leaves more disorder than a real glass has, and the composition may really crystallise or unmix. VASP then calculated the cells in r²SCAN+rVV10 at one k-point, without spin. A cell counts as relaxed if no force is over 0.15 eV/Å. A learned potential proposes how the ions follow a strain or a field, and directions in which it slides are pinned. That can leave one cell's modulus a fifth too high. The moduli are Voigt's averages, an upper bound. Neighbours are counted within 1.32 times the cation's usual distance to its three nearest anions, and their means are over the cations. The mean bond length averages each kind of bond's median. The formation energy is from the elements' crystals and molecules, whose runs had their own cutoff and k-meshes, with no correction. The electrons' responses are plain r²SCAN's. The spectrum is of independent electrons on a finer mesh, with the empty bands raised by HSE06's shift. Tauc's line is fitted where α is 30,000 to 200,000 per cm, and no gap is given where it ends well below the cells' lowest transitions. The index is at 633 nm, from ε∞ in a finite field, with that spectrum's dispersion.", "check_against_measurements": {"summary": "Against measurements on dense films and bulk glasses of oxides and oxynitrides, this method's mean error, and its root-mean-square error in a change, were: density 1% low and 5% (45 cases); Young's modulus 18% low and 21% (29 cases); index 1% high and 3% (34 cases); dielectric constant κ 3% low and 37% (76 cases); Tauc gap 13% low and 23% (31 cases, and 1 with no value). Over amorphous materials of all sorts, they were 1% high and 2% for 50 bond lengths, and 1% high and 13% for 53 coordination numbers. No formation energy or thermal conductivity was compared.", "properties": {"density": {"bar": "met", "least_change_taken_as_resolved": "12%"}, "Young's modulus": {"bar": "missed, with an error in a change of 21% (23% among films), against a bar of 11% and 64% for predicting no change", "least_change_taken_as_resolved": "26%"}, "refractive index": {"bar": "missed, with an error in a change of 4.1% among films, against a bar of 3.5% and 19% for predicting no change", "least_change_taken_as_resolved": "7%"}, "dielectric constant κ": {"bar": "missed, with an error in a change of 37% (45% among films), against a bar of 15% and 90% for predicting no change", "least_change_taken_as_resolved": "45%"}, "Tauc gap": {"bar": "missed, with an error in a change of 23%, against a bar of 9% and 39% for predicting no change", "least_change_taken_as_resolved": "26%"}, "mean bond length": {"bar": "missed, with an error in a change of 2.7% among films, against a bar of 2% and 22% for predicting no change", "least_change_taken_as_resolved": "4%"}, "mean coordination number": {"bar": "missed, with an error in a change of 13% (15% among films), against a bar of 10% and 69% for predicting no change", "least_change_taken_as_resolved": "17%"}}}, "atoms_in_the_cell": {"Al": 30, "Mg": 12, "O": 57}, "density_g_per_cm3": 3.083, "youngs_modulus_gpa": 144.881, "mean_coordination": 4.548, "mean_bond_length_angstrom": 1.869, "formation_energy_ev_per_atom": -3.16, "static_dielectric_constant": 9.519, "refractive_index": 1.669, "tauc_gap_ev": 5.009, "bulk_modulus_gpa": 118.955, "shear_modulus_gpa": 55.852, "electronic_dielectric_constant": 2.741, "hse06_gap_between_levels_at_gamma_ev": 5.22, "failures": [], "structure_from_the_learned_potential": {"cubic_cell_side_angstrom": 10.278, "positions_angstrom": {"Al": [[7.746, 6.724, 1.398], [3.704, 2.832, 0.642], [2.259, 7.581, 5.561], [10.212, 1.364, 8.29], [9.759, 4.431, 1.902], [6.431, 7.759, 3.961], [7.47, 2.859, 6.445], [9.025, 0.508, 5.893], [6.047, 0.28, 5.066], [4.47, 5.47, 4.431], [4.459, 7.227, 2.225], [5.432, 5.327, 0.1], [1.593, 8.189, 2.388], [3.106, 0.304, 5.397], [4.964, 0.112, 9.894], [2.297, 5.309, 1.68], [4.541, 8.515, 7.341], [8.5, 1.822, 0.536], [0.563, 6.202, 7.734], [4.339, 3.029, 6.171], [7.739, 5.243, 4.098], [0.082, 6.914, 10.193], [6.703, 0.13, 2.254], [9.693, 9.53, 0.663], [8.289, 2.228, 3.592], [6.923, 9.464, 7.833], [4.275, 5.449, 7.505], [1.257, 5.002, 4.526], [0.33, 10.215, 3.805], [1.819, 3.169, 6.949]], "Mg": [[2.63, 0.752, 8.334], [2.98, 7.566, 9.539], [2.34, 2.562, 3.735], [8.317, 4.776, 9.192], [10.205, 8.801, 7.907], [9.729, 7.485, 5.009], [6.935, 6.195, 6.901], [3.698, 0.19, 2.598], [5.321, 3.254, 2.863], [5.888, 2.789, 8.996], [1.196, 4.229, 9.401], [9.631, 4.008, 6.095]], "O": [[7.943, 4.469, 7.182], [3.263, 8.592, 2.115], [6.368, 7.472, 2.199], [6.706, 1.787, 2.917], [4.309, 6.653, 0.486], [5.271, 5.43, 6.077], [3.622, 5.652, 2.735], [8.588, 5.592, 2.563], [7.433, 1.27, 5.434], [9.577, 9.381, 4.959], [9.004, 7.804, 0.888], [6.727, 9.489, 3.814], [5.648, 9.799, 6.575], [3.087, 1.682, 6.52], [6.084, 4.963, 3.579], [5.818, 2.599, 6.964], [9.198, 2.086, 6.959], [1.541, 6.249, 9.192], [3.206, 8.985, 6.087], [7.74, 2.888, 9.687], [0.808, 7.505, 6.62], [9.679, 1.387, 4.221], [2.52, 4.088, 0.458], [5.204, 3.727, 0.885], [1.37, 2.411, 8.537], [4.758, 7.344, 4.143], [5.241, 10.213, 1.335], [5.317, 4.797, 8.734], [0.578, 8.669, 9.8], [4.096, 1.687, 9.61], [9.756, 0.902, 9.928], [3.414, 2.082, 2.168], [4.048, 3.537, 4.505], [8.201, 0.205, 1.361], [3.591, 7.032, 7.664], [0.888, 0.153, 7.464], [0.636, 4.502, 7.461], [7.621, 6.867, 4.948], [3.854, 9.383, 8.886], [6.22, 7.815, 7.827], [7.119, 5.754, 0.145], [8.554, 9.735, 7.334], [3.3, 4.029, 7.244], [1.98, 0.544, 4.075], [1.258, 3.364, 5.258], [0.479, 9.587, 2.14], [2.644, 5.891, 5.161], [9.03, 2.824, 1.994], [1.29, 6.761, 1.413], [8.113, 3.599, 4.753], [9.942, 5.56, 4.938], [1.115, 4.433, 2.798], [4.505, 0.658, 4.396], [6.489, 0.262, 9.124], [9.358, 6.684, 8.55], [1.3, 7.948, 4.086], [9.946, 4.921, 0.234]]}}, "structure_relaxed_by_dft": {"cubic_cell_side_angstrom": 10.273, "positions_angstrom": {"Al": [[7.744, 6.724, 1.402], [3.691, 2.824, 0.64], [2.262, 7.578, 5.555], [10.2, 1.366, 8.288], [9.751, 4.437, 1.904], [6.423, 7.766, 3.967], [7.471, 2.856, 6.446], [9.027, 0.506, 5.888], [6.045, 0.289, 5.069], [4.461, 5.464, 4.424], [4.462, 7.225, 2.222], [5.43, 5.315, 0.105], [1.595, 8.189, 2.384], [3.104, 0.306, 5.397], [4.957, 0.11, 9.892], [2.296, 5.309, 1.681], [4.537, 8.513, 7.338], [8.504, 1.821, 0.539], [0.558, 6.198, 7.722], [4.339, 3.034, 6.171], [7.719, 5.233, 4.093], [0.084, 6.912, 10.184], [6.703, 0.131, 2.252], [9.694, 9.527, 0.66], [8.295, 2.225, 3.592], [6.922, 9.453, 7.834], [4.271, 5.444, 7.506], [1.257, 4.998, 4.526], [0.331, 10.196, 3.807], [1.814, 3.159, 6.949]], "Mg": [[2.627, 0.753, 8.331], [2.984, 7.558, 9.532], [2.324, 2.553, 3.731], [8.312, 4.782, 9.185], [10.215, 8.804, 7.898], [9.719, 7.476, 5.009], [6.921, 6.187, 6.892], [3.698, 0.194, 2.608], [5.306, 3.239, 2.862], [5.893, 2.788, 8.997], [1.199, 4.233, 9.394], [9.626, 4.003, 6.09]], "O": [[7.939, 4.47, 7.177], [3.267, 8.59, 2.118], [6.365, 7.471, 2.202], [6.712, 1.79, 2.913], [4.315, 6.651, 0.481], [5.261, 5.412, 6.073], [3.631, 5.646, 2.725], [8.585, 5.598, 2.569], [7.437, 1.274, 5.426], [9.556, 9.365, 4.952], [9.003, 7.8, 0.881], [6.716, 9.493, 3.814], [5.65, 9.795, 6.575], [3.088, 1.681, 6.523], [6.071, 4.945, 3.574], [5.817, 2.595, 6.965], [9.196, 2.09, 6.955], [1.541, 6.248, 9.179], [3.209, 8.982, 6.084], [7.753, 2.884, 9.672], [0.812, 7.504, 6.615], [9.685, 1.381, 4.215], [2.513, 4.087, 0.462], [5.197, 3.711, 0.879], [1.366, 2.408, 8.542], [4.753, 7.336, 4.141], [5.235, 10.224, 1.338], [5.316, 4.79, 8.731], [0.584, 8.673, 9.789], [4.083, 1.68, 9.605], [9.765, 0.899, 9.931], [3.4, 2.08, 2.171], [4.037, 3.532, 4.502], [8.203, 0.2, 1.361], [3.591, 7.028, 7.659], [0.883, 0.168, 7.435], [0.628, 4.495, 7.462], [7.611, 6.857, 4.942], [3.846, 9.379, 8.882], [6.216, 7.806, 7.815], [7.116, 5.741, 0.156], [8.555, 9.738, 7.338], [3.293, 4.028, 7.242], [1.979, 0.54, 4.076], [1.261, 3.361, 5.258], [0.481, 9.58, 2.137], [2.646, 5.888, 5.148], [9.036, 2.824, 1.993], [1.298, 6.763, 1.405], [8.113, 3.598, 4.751], [9.943, 5.559, 4.948], [1.106, 4.442, 2.796], [4.504, 0.671, 4.399], [6.48, 0.26, 9.119], [9.353, 6.689, 8.542], [1.301, 7.956, 4.083], [9.941, 4.935, 0.235]]}}, "run_times": ["melt and quench on the learned potential PET-MAD-S 1.6 (with VASP's single points, to correct its pressure), 6 runs (99 to 101 atoms): 4,932 to 6,639 s each on 4 vCPUs (AMD EPYC, Intel Xeon).", "r²SCAN+rVV10 relaxation in VASP, 6 runs (99 to 101 atoms): 154 to 302 s each on 16 vCPUs (AMD EPYC, Intel Xeon).", "r²SCAN response to a field in VASP, 4 runs (99 to 101 atoms): 355 to 683 s each on 16 vCPUs (AMD EPYC, Intel Xeon).", "r²SCAN+rVV10 force constants in VASP, 4 runs (99 to 101 atoms): 404 to 866 s each on 16 vCPUs (AMD EPYC).", "r²SCAN+rVV10 elastic constants in VASP, 6 runs (99 to 101 atoms): 502 to 1,217 s each on 16 vCPUs (AMD EPYC).", "HSE06 levels in VASP, 4 runs (99 to 101 atoms): 83 to 135 s each on 16 vCPUs (AMD EPYC, Intel Xeon).", "r²SCAN optical spectrum in VASP, 4 runs (99 to 101 atoms): 319 to 398 s each on 16 vCPUs (AMD EPYC)."]}